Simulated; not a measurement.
{"formula": "GeTeSe", "space_group": "C2/m", "property": "lattice thermal conductivity", "of": {"temperature_K": 600}, "method": {"name": "the phonons' Boltzmann equation with three-phonon, four-phonon and isotope scattering but none by electrons, and wave-like tunnelling between branches, on forces from r²SCAN+rVV10", "program": "The DFT code, phono3py 4.13 and FourPhonon 1.3, with our own scripts for the force constants", "known_error": "In our test on six metals, against the lattice's part in published calculations that have the electrons' scattering, three came within 15% and three were about 2 to 4 times too high, and four carbides and nitrides that we checked for their high values were 4 to 9 times too high."}, "notes": ["Te and Se are ordered here on sites with like surroundings, over which a real sample may mix them at random. The conductivity is the ordered model's. Scattering by disorder is left out, so the disordered alloy's may be several times lower, above all where it mixes unlike masses.", "The conductivity is a mean over directions, for the perfect lattice as it is at 0 K, whether or not that survives to this temperature.", "The force constants were fitted to the forces in 244 randomly displaced supercells, without the long-range forces of Born charges, which need a gap.", "The strongest bonds set the cubic forces' share, which says little of a loosely held atom.", "The carriers' medians are weighted by the heat that each mode carries, and that of the free path needn't be the product of the other two. These medians follow whichever modes still carry the heat, so more scattering can raise them.", "Branches are counted from the lowest at each wavevector.", "The phonons' mesh has 2,090 wavevectors, and a listed mode's share of the heat is that of all its equivalent wavevectors together. The modes nearest Γ also stand for the longer waves that the mesh misses, so their shares, and those of the lowest frequencies, depend on the mesh. The four-phonon rates are sampled at random, so the lifetime and share of a mode that is scattered mostly that way can be far off.", "Tunnelling between branches is in the conductivity, and is left out of the shares of the heat and of the medians.", "The heat capacity and the diffusivity too are the vibrations' alone.", "The supercells' electrons are smeared by 0.2 eV, which weakens any anomaly that comes from the Fermi surface.", "Wavevectors q are in the reciprocal axes of the conventional cell.", "The values leave out spin–orbit coupling."], "caution": "Some of these results are doubtful; see the notes after them.", "structure": {"cell": {"a": 14.567, "b": 3.702, "c": 6.465, "beta": 93.72}, "sites": [["Ge", "4i", 0.1024, 0, 0.1345], ["Te", "4i", 0.0636, 0, 0.7324], ["Se", "4i", 0.3047, 0, 0.737]], "relaxed_in": "r²SCAN+rVV10", "starting_structure": "a calculated one from the Alexandria database"}, "values": {"conductivity_W_per_m_K": 1.1, "conductivity_by_axis_W_per_m_K": {"a": null, "b": 2.5, "c": null}, "principal_conductivities_W_per_m_K": [null, null, 2.5], "isotopically_pure_conductivity_W_per_m_K": 1.1, "conductivity_in_100_nm_grains_W_per_m_K": 1.0, "frequency_below_which_heat_is_carried_in_100_nm_grains_cm-1": {"50%": 60, "90%": 104}, "percent_of_heat_by_the_lowest_three_branches_in_100_nm_grains": 34, "lattice_thermal_diffusivity_mm2_per_s": 0.75, "isochoric_heat_capacity_MJ_per_m3_K": 1.41, "heat_carriers": {"median_free_path_nm": 4.7, "median_speed_km_per_s": 2.0, "median_lifetime_ps": 1.7, "percent_of_heat_capacity_that_carries_half_the_heat": 6.4}, "frequency_below_which_heat_is_carried_cm-1": {"50%": 60, "90%": 103}, "percent_of_heat_by_frequency_cm-1": {"0 to 20": 12, "20 to 40": 18, "40 to 60": 21, "60 to 80": 22, "80 to 100": 15, "100 to 120": 7, "120 to 140": 1, "over 140": 5}, "percent_of_heat_by_branch": {"1": 12, "2": 13, "3": 11, "4": 7, "5": 8, "6": 12, "7 to 18": 38}, "modes_that_carry_the_most_heat": [{"branch": 3, "at": "q = (1/5, 0, 0)", "equivalent_wavevectors": 2, "frequency_cm-1": 16, "speed_km_per_s": 3.2, "lifetime_ps": 22, "percent_of_heat": 1.2}, {"branch": 2, "at": "q = (0, 1/19, 0)", "equivalent_wavevectors": 2, "frequency_cm-1": 6, "speed_km_per_s": 1.3, "lifetime_ps": 52, "percent_of_heat": 0.5}, {"branch": 2, "at": "q = (1/5, 0, 0)", "equivalent_wavevectors": 2, "frequency_cm-1": 6, "speed_km_per_s": 1.4, "lifetime_ps": 51, "percent_of_heat": 0.5}, {"branch": 1, "at": "q = (1/5, 1/19, 0)", "equivalent_wavevectors": 4, "frequency_cm-1": 9, "speed_km_per_s": 1.3, "lifetime_ps": 25, "percent_of_heat": 0.4}, {"branch": 1, "at": "q = (1/5, 0, 0)", "equivalent_wavevectors": 2, "frequency_cm-1": 3, "speed_km_per_s": 0.83, "lifetime_ps": 96, "percent_of_heat": 0.4}, {"branch": 3, "at": "q = (0, 0, 1/11)", "equivalent_wavevectors": 2, "frequency_cm-1": 14, "speed_km_per_s": 2.8, "lifetime_ps": 7.9, "percent_of_heat": 0.4}, {"branch": 3, "at": "q = (1/5, 0, −1/11)", "equivalent_wavevectors": 2, "frequency_cm-1": 16, "speed_km_per_s": 2.4, "lifetime_ps": 12, "percent_of_heat": 0.4}, {"branch": 3, "at": "q = (1/5, 1/19, 0)", "equivalent_wavevectors": 4, "frequency_cm-1": 18, "speed_km_per_s": 2.3, "lifetime_ps": 6.9, "percent_of_heat": 0.4}], "heat_capacity_weighted_anharmonic_linewidth_percent_of_frequency": 6.5, "that_linewidth_without_four_phonon_scattering_percent": 4.2, "cubic_forces_at_classical_thermal_displacements_percent_of_harmonic": 28, "four_phonon_percent_of_heat_carrying_phonons_scattering": 20, "tunnelling_percent_of_conductivity": 11}, "ground_state": {"method": "r²SCAN+rVV10", "program": "dft", "energy_above_hull_meV_per_atom": 59, "magnetic_order": "none"}, "notes_on_the_results": {"notes": ["The direction of the lowest principal value lies 35° from c.", "The lowest value by direction isn't settled, since much of it is tunnelling between modes, which this method overestimates across weakly bound layers or chains. So only the highest counts as a value. The middle principal value, 0.36, may be too high, since 28% of it is tunnelling between modes, which this method overestimates across weakly bound chains or molecules.", "In r²SCAN+rVV10 the crystal has no gap, or one of under 0.1 eV. Heat that electrons carry, which is most of a good metal's, is left out, and so is their scattering of phonons. In our test, InAs, InSb and black phosphorus, whose calculated gaps are under 0.1 eV, came within 13% of their measured conductivities. Cu, TiC and θ-TaN came within 15% of the lattice's part in published calculations that have that scattering, but W was 4 times as high. Al was about 2 to 3.5 times as high as published even without it. TiN, HfN, TaC and NbC, which were checked for their high values, were 4 to 9 times as high as published lattice parts.", "The conductivity would be 40% higher without four-phonon scattering, and 20% lower in the relaxation-time approximation.", "Our own correction for the longest sound waves, which phono3py's mesh samples poorly, gives 2% of the conductivity.", "The grains' walls are taken to scatter every phonon. The conductivity in grains includes 0.11 W/(m K) of tunnelling, which was calculated again with the walls' scattering added to the modes' widths.", "Tunnelling isn't calculated again for the mean values without four-phonon scattering and with one isotope of each element, but is held at 0.11 W/(m K).", "By the fitted force constants, the lowest optical mode at Γ is 28 cm⁻¹, moving the atoms mostly along b, with 90% of its kinetic energy on Te; and the lowest mode of the waves that double the cell, at q = (1, 0, 1/2), is 12 cm⁻¹, moving the atoms mostly along b, with 65% of its kinetic energy on Te, 18% on Ge and 17% on Se. Under 40 cm⁻¹ the fit can be off by tens of cm⁻¹, and can hide a weak instability. A mode can be low because its atoms are heavy, so these shares needn't show which atom is held most loosely.", "At 600 K its phonons are strongly damped. Heat then also shifts their frequencies, which is left out, and can change the value by a third or more.", "A separate calculation of its harmonic spectrum, by frozen waves, found no imaginary mode at its own wavevectors."]}, "run_times": {"this_property": ["Drawing of randomly displaced supercells: 1 s on 4 vCPUs (AMD EPYC).", "r²SCAN+rVV10 single point, 248 runs: from 8 s (18 atoms, 42 k-points) to 46 s (30 atoms, 4×4×4 k-mesh) on 16 vCPUs (AMD EPYC), summing to 70 min.", "phono3py and FourPhonon, phonon Boltzmann transport with three-phonon scattering and randomly sampled four-phonon processes, after a fit of force constants to given forces (6 atoms, 2,090 three-phonon q-points): 5.0 min on 16 vCPUs (AMD EPYC).", "Together these used 20 vCPU-hours."]}}